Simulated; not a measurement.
{"formula": "Au2Zn3Sn2", "space_group": "P6_3/mmc", "property": "optical response and colour of a metal", "method": {"name": "r²SCAN", "program": "dft", "known_error": "In our tests on 21 metals, its reflectance near 633 nm missed the measured one by 4 percentage points in the median, but by 19 to 28 in copper, TiN and AuAl₂, and in an earlier test by 38 in VN."}, "notes": ["The spectrum is that of independent particles, without local fields or spin–orbit coupling. The free electrons' damping isn't calculated, but taken as 0.1 eV. The transitions between bands are smeared by 0.1 eV, and their lifetimes, which would smooth peaks and dips, are left out.", "A reflectance is a flat surface's at normal incidence, and the colour is that of its mirror reflection in daylight. They and ε are means over polarisations. The film is free-standing and has that mean ε, and the sunlight is AM1.5G. The sphere is far smaller than the wavelength, and a value for a range is a mean over photon energy.", "r²SCAN puts the filled d bands of Au too high, so any transitions from them begin too low, in a true metal by some tenths of an eV.", "The lowest plasmon is taken as the first energy at which ε₁ rises through zero with an ε₂ under 2, or under 5 if that zero is sharp. The strongest peak of energy loss can lie far higher. Over 8 eV ε₁ often grazes zero, so the plasmon can be many eV wide, and another zero could have counted. Its energy hasn't been tested against measurement.", "The remaining notes are on the crystal's structure and ground state.", "r²SCAN puts grey tin, the reference for Sn, about 0.1 eV per atom too far below white tin, the metal (against the real difference in Mehl et al., arXiv:2010.07168). So a metal's formation energy can be about 0.1 eV too high for each Sn atom, as our fit to measured intermetallics also finds, with a wide scatter. That changes its energy above the hull only where elemental Sn is a competing phase."], "values": {"unscreened_plasma_energy_of_free_electrons_eV": 5.75, "least_unscreened_plasma_energy_over_polarisations_eV": 5.64, "polarisation_of_plasmon_and_onset": "none, as they are those of the mean ε", "lowest_plasmon_eV": 13.47, "interband_onset_eV": null, "reflectance_percent": {"450 nm": 71, "550 nm": 72, "633 nm": 70, "650 nm": 69}, "permittivity_at_633_nm": {"ε1": -15, "ε2": 33}, "interband_ε2": {"0.5 eV": 94, "0.75 eV": 49, "1 eV": 38, "1.25 eV": 39, "1.5 eV": 37, "2 eV": 31, "3 eV": 13, "5 eV": 3.2}, "plasmonic_quality_−ε1/ε2_at_633_nm": 0.46, "colour_CIELAB": {"L*": 88, "a*": -1, "b*": 0, "C*": 2}, "sunlight_absorbed_by_an_opaque_piece_percent": 28, "daylight_through_a_10_nm_film_percent": 14, "width_of_hyperbolic_range_eV": 0.0, "absorption_of_a_small_sphere_in_water_um2_per_um3": {"400 to 700 nm": 11, "700 to 1350 nm": 3.5}, "mean_interband_ε2_from_800_to_2500_nm": 48}, "structure": {"cell": {"a": 4.491, "c": 15.841}, "sites": [["Au", "2a", 0, 0, 0], ["Au", "2c", "1/3", "2/3", 0.25], ["Zn", "2d", "1/3", "2/3", 0.75], ["Zn", "4e", 0, 0, 0.1695], ["Sn", "4f", "1/3", "2/3", 0.0725]], "relaxed_in": "r²SCAN", "starting_structure": "a calculated one, made by putting other elements into a structure from the Materials Project or the Crystallography Open Database and relaxing it with the learned potential PET-OMat"}, "ground_state": {"method": "r²SCAN", "program": "dft", "energy_above_hull_meV_per_atom": 60, "magnetic_order": "none"}, "notes_on_the_results": {"notes": ["The free electrons' plasma energy is 5.75 eV (5.6 across c and 6.0 along c). With the transitions between bands, the lowest plasmon lies at 13.47 eV, where the mean ε₁ rises through zero and ε₂, with the free electrons' part, is 0.90.", "The mean ε₂ of the transitions between bands is already over 1 at 0.3 eV, the lowest energy that is looked at, so no onset is given. A clear window, in which it stays under 1 just above the plasmon, is looked for only where the plasmon lies under 5 eV.", "At 633 nm, depending on the polarisation, it reflects 72% across c and 65% along c, a contrast of 7 points.", "The absorption of a small sphere of it in water has no strong, clear peak between 0.5 and 5 eV, but rises to 145 μm² per μm³ by 5 eV. The sphere's plasmon needs ε₁ near −3.5 and a small ε₂."]}, "run_times": {"this_property": ["r²SCAN single point with independent-particle optics (14 atoms, 300 k-points, 184 bands, k·p interpolation between the k-points): 2.3 min on 4 vCPUs (Intel Xeon)."]}}